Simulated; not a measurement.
{"formula": "CaY12Co6", "space_group": "Im-3", "property": "magnetic ground state among collinear orders", "method": {"name": "r²SCAN", "program": "dft", "known_error": "On metals of V to Ni other than oxides and halides in our tests, it told rightly whether a magnet has a net moment or is an antiferromagnet in 82 of 96, made strong magnets' net moments 14% too large on average, and gave moments to 13 of 22 that have no magnetic order. Its competing phases and elements may have used any of our builds. Put on one zero, their energies agreed within 0.13 meV per atom in nine of ten, but about one magnetic run in fifty ended in another state."}, "notes": ["The moments are spins alone, and a site's is that within a sphere whose radius is about 0.4 of its atom's shortest bond.", "Moments that are too large can reverse the polarisation's sign, as they do in iron.", "r²SCAN puts the magnetic metals Cr, Fe and Co too low in energy beside many of their compounds, so one that has been made can seem unstable, most of all where that element is among its competing phases.", "In our tests r²SCAN made most magnetic metals' net moments too large, a few by over half. A weak moment can be several times too large, and even a large one may not be real."], "caution": "Some of these results are doubtful; see the notes after them.", "values": {"magnetic_order": "ferrimagnetic", "kind_of_order_is_decided_in_this_method": true, "net_moment_μB_per_formula_unit": 1.28, "magnetisation_T": 0.031, "site_moments_μB": {"Ca": 0.08, "Y": -0.12, "Co": 0.97}, "spin_polarisation_at_fermi_level_percent": -8, "list_of_orders": [{"order": "parallel spins on Co", "energy_meV_per_magnetic_atom": 0}, {"order": "spins opposed in 1/3 of the Co–Co pairs at 4.02 Å", "energy_meV_per_magnetic_atom": 17.8}, {"order": "spins opposed in 2/3 of the Co–Co pairs at 4.02 Å", "energy_meV_per_magnetic_atom": 22}, {"order": "spins opposed in all of the Co–Co pairs at 4.02 Å", "energy_meV_per_magnetic_atom": 35}]}, "structure": {"cell": {"a": 9.928}, "sites": [["Ca", "2a", 0, 0, 0], ["Y", "24g", 0, 0.1931, 0.3132], ["Co", "12e", 0.1099, 0, 0.5]], "relaxed_in": "r²SCAN", "starting_structure": "a calculated one from the Alexandria database"}, "ground_state": {"method": "r²SCAN", "program": "dft", "energy_above_hull_meV_per_atom": 63}, "notes_on_the_results": {"notes": ["By their coarse meshes of k-points, the list's energies can be several meV off.", "The polarisation is averaged over about 0.1 eV, and is negative since it favours the minority spin.", "The sites' moments are largely cancelled by an opposed spin that is spread over the other atoms and between them.", "This is the lowest state found from six collinear starts. The list's distances and energies, per Co, are from rougher runs with fewer k-points, on the structure relaxed from parallel spins. With the two compared states relaxed and with the full k-points, the best other state whose large spins aren't parallel lies 15.9 meV per Co higher. The list leaves out the state without moments, which lies at +64."]}}